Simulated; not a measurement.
{"stack_from_the_bottom_up": "Ru(0001) | 3 atomic planes of N-terminated TiN(111) | Rh(111)", "subject": "The electrical resistance and the adhesion of a thin crystalline layer between two conductors, as at the floor of a via in a chip's wiring.", "series": ["Ru(0001) | 3 atomic planes of N-terminated TiN(111) | another conductor (what changes is that conductor, and with it the match of the lattices)", "Rh(111) | 3 atomic planes of N-terminated TiN(111) | another conductor (what changes is that conductor, and with it the match of the lattices)", "Films of N-terminated TiN(111) between Ru(0001) and Rh(111) (what changes is the film's thickness)"], "method": {"structure": "Plane-wave PAW r²SCAN in our DFT code, at 0 K, with a smooth cutoff centred on 510 eV and no spin–orbit coupling. The slab has 111 atoms and 56 Å², with vacuum beyond it and a dipole correction. Its crystals share one plane lattice, at which each bulk was relaxed along the normal. Each lead's outer planes keep that bulk's spacing, and the upper ones move as one block. The rest was relaxed with 16 k-points in the plane and 0.2 eV of Gaussian smearing, without spin.", "search": "The learned potentials PET-MAD-XS and PET-MAD proposed forms, in 405 relaxations and short anneals. Those varied each crystal's translation and twin, and the number of each lead's atoms at its face (by whole formula units), which come from or go to its bulk. 2 of 2 independent searches ended within 0.01 J/m² of PET-MAD's lowest. r²SCAN relaxed 6 forms, and the lowest that kept both leads' crystals whole is given, whose start PET-MAD had put 0.02 J/m² over its own. The faces, their terminations and orientation, and the repeat were chosen, and not searched. The interfaces were kept sharp, so mixing and reaction weren't tried.", "resistance": "Landauer transmission at zero bias between two semi-infinite perfect crystals, from plane-wave PAW DFT in our DFT code, in r²SCAN, PBEsol and LAK (the meta-GGA of Lebeda, Aschebrock and Kümmel), all on one structure. The junction's potential comes from a slab of 201 atoms, with about 15 Å or more of each crystal, k-points that span 38 Å or more, a Gaussian smearing of 0.1 eV and no search for lower electronic states. Each crystal's potential comes from a bulk run of its own. The plane waves fade out smoothly around 510 eV in r²SCAN, 480 eV in PBEsol and 570 eV in LAK. The conductance per area, G, is averaged over the electrons' energies at 300 K, with the atoms at rest, and is summed over 100 inequivalent k-points in r²SCAN, on a fixed mesh of 14×14. With G₁ and G₂ the perfect crystals' ballistic conductances, the specific resistance is 1/G − (1/G₁ + 1/G₂)/2, a formula that takes the arriving electrons' directions to be randomised. 1 fΩ m² is 10⁻¹⁵ Ω m².", "adhesion": "The work of adhesion parts two materials. A bare lead is left with a perfect, pure face, for which any atoms come from or go to its bulk, and a film stays on its other side. Each half keeps the stack's plane lattice, and was shaken and relaxed by r²SCAN, with no search for reconstructions. The energies are single points with 28 k-points and 0.15 eV of smearing, extrapolated to none, each with a search for lower electronic states, which tries other magnetic orders in r²SCAN only. PBEsol and RPBE use r²SCAN's structures, scaled evenly to their own mean volume of the two leads."}, "checks_and_errors": {"resistance": "This method missed its lab check. On sharp joins of 27 pairs of elemental metals, the main method differed from the resistances measured in cold, mostly sputtered multilayers by a factor of 1.8 on average, with 16 too high, and several off by over threefold. A magnet counted by a quarter of the sum of its two spins' resistances. Without the 4 pairs that mix most in those samples the mean factor was 1.6. Where two pairs' measurements differ by over 75%, it ordered them rightly 83% of the time. Through a layer of h-BN it was many orders of magnitude under the one measurement, whose transferred sheet may not have been in clean contact. We found no usable measurement for a conducting liner, a residue or a compound's join. As a second code, SIESTA with TBtrans repeated 88 of our smaller junctions in PBEsol, on the same structures and by the same formula. Of those, 53 had a liner or residue, and 81 were drawn at random. It gave no result on 2 more. It hadn't finished 2 more. Our DFT code's whole resistance differed from SIESTA's by a median 1.9%, and by at most 17%.", "adhesion": "Works of adhesion missed our lab check, on 12 similar pairs, nearly all with Cu. Clean cells at 0 K differed from the measurements, most of which were made hot, by 99% of their size on average (10 too high).", "our_tests_of_these_stacks": "In 12 stacks, longer leads with refined k-points moved the resistance by under 4%, but by 9% through graphene. In eight, denser k-points moved the work by under 1%. Relaxing 4 Å more of each lead moved the work by up to 3%, and the resistance by up to 4% in six joins and by 5, 9 and 21% through three crystalline films. In 11 such stacks drawn at random, a search of twice the effort from another seed found a form over 0.01 J/m² lower once, by 0.08 J/m². The match matters more: Mo(001) | TiN(001) | Mo(001) had about three times the resistance and twice the adhesion with Mo[100] along TiN[110], atom for atom, as with their cube axes aligned, at 8:9 cells.", "limits": "The film has no vacancies or grain boundaries, and its atoms are at rest, so it lacks a real film's own resistivity, and its resistance needn't rise with its thickness. A real liner is often amorphous, off its formula or oxidised. A small repeat has no widely spaced misfit dislocations, and fixes the crystals' orientation and strain."}, "layers_in_r²SCAN": {"lower Ru": {"crystal": "hcp", "surface_cells": 9, "principal_strains_in_the_plane_percent": [-1.0, -1.0], "strain_along_the_normal_percent": 0.5}, "TiN": {"crystal": "rock salt", "surface_cells": 7, "principal_strains_in_the_plane_percent": [1.4, 1.4], "height_from_its_lowest_atom_to_its_highest_A": 2.67, "mean_and_largest_distance_of_an_atom_from_its_crystal's_site_A": [0.28, 0.56], "least_angle_between_its_closest_rows_of_metal_atoms_and_those_of_the_crystal_below_deg": 19}, "upper Rh": {"crystal": "fcc", "surface_cells": 9, "principal_strains_in_the_plane_percent": [-0.4, -0.4], "strain_along_the_normal_percent": 0.2, "least_angle_between_its_closest_rows_of_metal_atoms_and_those_of_the_crystal_below_deg": 19}, "atoms_added_to_the_lower_and_the_upper_lead's_perfect_face": [0, 0]}, "resistance": {"by_method": {"r²SCAN": {"specific_resistance_fOhm_m2": 3.07, "conductance_per_fOhm_m2": 0.2787, "perfect_crystal's_ballistic_conductance_per_fOhm_m2": {"lower Ru": 1.72, "upper Rh": 2.19}, "percent_of_channels_reflected": {"lower Ru": 83.8, "upper Rh": 87.3}, "percent_that_must_reflect_for_want_of_a_channel_at_the_same_wavevector_of_this_cell": {"lower Ru": 1.0, "upper Rh": 22.0}, "change_in_the_resistance_on_every_other_k_point_percent": -0.5}, "PBEsol": {"specific_resistance_fOhm_m2": 2.59, "conductance_per_fOhm_m2": 0.3217, "perfect_crystal's_ballistic_conductance_per_fOhm_m2": {"lower Ru": 1.71, "upper Rh": 2.18}, "percent_of_channels_reflected": {"lower Ru": 81.2, "upper Rh": 85.3}, "percent_that_must_reflect_for_want_of_a_channel_at_the_same_wavevector_of_this_cell": {"lower Ru": 0.0, "upper Rh": 22.0}, "change_in_the_resistance_on_every_other_k_point_percent": 0.6}, "LAK": {"specific_resistance_fOhm_m2": 3.51, "conductance_per_fOhm_m2": 0.2489, "perfect_crystal's_ballistic_conductance_per_fOhm_m2": {"lower Ru": 1.73, "upper Rh": 2.23}, "percent_of_channels_reflected": {"lower Ru": 85.6, "upper Rh": 88.8}, "percent_that_must_reflect_for_want_of_a_channel_at_the_same_wavevector_of_this_cell": {"lower Ru": 1.0, "upper Rh": 23.0}, "change_in_the_resistance_on_every_other_k_point_percent": -1.5}}, "range_across_methods_as_percent_of_their_mean": 30.0, "what_it_adds_to_a_via_of_10_by_10_nm_in_r²SCAN_ohm": 30.7}, "adhesion": {"lower Ru | TiN": {"work_of_adhesion_J_m2": {"r²SCAN": 3.21, "PBEsol": 3.59, "RPBE": 2.31}, "work_functions_of_the_parted_faces_in_r²SCAN_eV": {"lower half": 5.0, "upper half": 6.29}}, "TiN | upper Rh": {"work_of_adhesion_J_m2": {"r²SCAN": 1.93, "PBEsol": 2.3, "RPBE": 1.09}, "work_functions_of_the_parted_faces_in_r²SCAN_eV": {"lower half": 6.36, "upper half": 5.15}}}, "with_copper_for_comparison": {"Cu(111) | 3 atomic planes of N-terminated TiN(111) | Cu(111)": {"specific_resistance_fOhm_m2": {"r²SCAN": 2.14, "PBEsol": 1.83, "LAK": 2.37}, "work_of_adhesion_J_m2": {"r²SCAN": 3.61, "PBEsol": 3.61, "RPBE": 2.35}}}, "bonds_and_charges_in_r²SCAN": {"lower Ru | TiN": {"spacing_of_the_two_first_layers_A": 1.43, "their_ranges_of_heights_A": [0.39, 0.54], "pairs_of_the_two_materials": {"Ru-N": {"shortest_A": 1.95, "within_2.59_A": {"per_nm2": 34.0, "mean_A": 2.05}}, "Ru-Ti": {"shortest_A": 2.75, "within_3.48_A": {"per_nm2": 23.3, "mean_A": 3.17}}}, "atoms_at_the_interface": {"lower Ru": {"Ru": {"atoms": 9, "mean_bader_charge_e": 0.42, "mean_hirshfeld_moment_muB": 0.0}}, "TiN": {"N": {"atoms": 7, "mean_bader_charge_e": -1.32, "mean_hirshfeld_moment_muB": 0.0}}}}, "TiN | upper Rh": {"spacing_of_the_two_first_layers_A": 1.87, "their_ranges_of_heights_A": [0.32, 0.09], "pairs_of_the_two_materials": {"N-Rh": {"shortest_A": 2.02, "within_2.56_A": {"per_nm2": 17.9, "mean_A": 2.15}}, "Ti-Rh": {"shortest_A": 2.79, "within_3.44_A": {"per_nm2": 25.1, "mean_A": 3.06}}}, "atoms_at_the_interface": {"TiN": {"N": {"atoms": 7, "mean_bader_charge_e": -1.42, "mean_hirshfeld_moment_muB": 0.0}}, "upper Rh": {"Rh": {"atoms": 9, "mean_bader_charge_e": 0.17, "mean_hirshfeld_moment_muB": -0.01}}}}, "the leads' deeper relaxed planes": {"lower Ru": {"Ru": {"atoms": 18, "mean_bader_charge_e": 0.0, "mean_hirshfeld_moment_muB": 0.0}}, "upper Rh": {"Rh": {"atoms": 18, "mean_bader_charge_e": 0.01, "mean_hirshfeld_moment_muB": -0.05}}}, "net_bader_charge_e_per_nm2": {"lower Ru": 6.8, "TiN": -9.7, "upper Rh": 2.9}}, "notes": ["r²SCAN found moments of up to 0.3 μB in the stack, 0.4 μB in the upper half of cut 1 and 0.4 μB in the upper half of cut 2, counting the slab's far faces. The other methods' single points lost them, so those moments may be an artefact of r²SCAN."], "structure": {"about": "The relaxed slab. Its first 18 atoms and its next 18 are perfect crystal, which the lower and the upper lead continue.", "cell_A": [[8.0311, 0.0, 0.0], [-4.0156, 6.9552, 0.0], [0.0, 0.0, 37.0]], "atoms_A": [["Ru", 0.0, 0.0, 8.643], ["Ru", -1.339, 2.318, 8.643], ["Ru", -2.677, 4.637, 8.643], ["Ru", 2.677, 0.0, 8.643], ["Ru", 1.339, 2.318, 8.643], ["Ru", 0.0, 4.637, 8.643], ["Ru", 5.354, 0.0, 8.643], ["Ru", 4.016, 2.318, 8.643], ["Ru", 2.677, 4.637, 8.643], ["Ru", -2.677, 6.182, 6.5], ["Ru", 0.0, 1.546, 6.5], ["Ru", -1.339, 3.864, 6.5], ["Ru", 0.0, 6.182, 6.5], ["Ru", 2.677, 1.546, 6.5], ["Ru", 1.339, 3.864, 6.5], ["Ru", 2.677, 6.182, 6.5], ["Ru", 5.354, 1.546, 6.5], ["Ru", 4.016, 3.864, 6.5], ["Rh", 4.05, 5.695, 27.309], ["Rh", 1.373, 5.695, 27.309], ["Rh", -1.304, 5.695, 27.309], ["Rh", 1.373, 1.058, 27.309], ["Rh", 6.727, 1.058, 27.309], ["Rh", 4.05, 1.058, 27.309], ["Rh", 2.711, 3.376, 27.309], ["Rh", 0.034, 3.376, 27.309], ["Rh", 5.388, 3.376, 27.309], ["Rh", -2.643, 6.468, 29.509], ["Rh", 2.711, 6.468, 29.509], ["Rh", 0.034, 6.468, 29.509], ["Rh", 2.711, 1.831, 29.509], ["Rh", 0.034, 1.831, 29.509], ["Rh", 5.388, 1.831, 29.509], ["Rh", 4.05, 4.149, 29.509], ["Rh", 1.373, 4.149, 29.509], ["Rh", -1.304, 4.149, 29.509], ["Ru", -2.671, 6.185, 14.943], ["Ru", -0.058, 1.493, 15.082], ["Ru", -1.363, 3.894, 15.107], ["Ru", -0.008, 6.283, 15.081], ["Ru", 2.646, 1.518, 15.081], ["Ru", 1.336, 3.872, 15.121], ["Ru", 2.716, 6.186, 15.076], ["Ru", 5.357, 1.571, 15.329], ["Ru", 4.101, 3.838, 15.099], ["Ru", 8.01, 0.001, 12.915], ["Ru", -1.335, 2.325, 12.952], ["Ru", -2.669, 4.618, 12.925], ["Ru", 2.689, 0.018, 12.92], ["Ru", 1.319, 2.349, 12.9], ["Ru", 0.031, 4.638, 12.899], ["Ru", 5.359, -0.003, 12.942], ["Ru", 4.014, 2.318, 12.956], ["Ru", 2.658, 4.609, 12.893], ["Ru", -2.676, 6.185, 10.735], ["Ru", -0.002, 1.542, 10.767], ["Ru", -1.34, 3.871, 10.769], ["Ru", -0.003, 6.193, 10.769], ["Ru", 2.674, 1.546, 10.766], ["Ru", 1.337, 3.869, 10.744], ["Ru", 2.68, 6.186, 10.763], ["Ru", 5.355, 1.551, 10.826], ["Ru", 4.023, 3.868, 10.77], ["N", 5.459, 3.252, 16.597], ["N", 2.804, 4.63, 16.357], ["N", -0.035, 4.781, 16.355], ["N", -2.615, 6.168, 16.895], ["N", 6.762, 0.548, 16.589], ["N", 3.822, 0.832, 16.558], ["N", 1.232, 2.235, 16.383], ["Ti", -0.873, 1.818, 18.04], ["Ti", 4.36, 2.906, 18.234], ["Ti", 1.402, 3.896, 17.873], ["Ti", -1.543, 4.904, 17.97], ["Ti", 3.733, 5.931, 17.859], ["Ti", 0.796, 6.909, 18.054], ["Ti", 2.008, 0.848, 17.851], ["N", -0.282, 3.527, 18.704], ["N", 4.788, 4.613, 19.019], ["N", 1.935, 5.531, 18.733], ["N", -0.896, 6.489, 18.889], ["N", 0.317, 0.613, 18.916], ["N", 5.475, 1.499, 19.026], ["N", 2.544, 2.62, 18.731], ["Rh", 0.001, 3.406, 20.715], ["Rh", 5.363, 3.441, 20.782], ["Rh", 2.658, 3.276, 20.691], ["Rh", 1.44, 5.663, 20.698], ["Rh", -1.251, 5.755, 20.74], ["Rh", 4.061, 5.648, 20.739], ["Rh", 6.685, 1.103, 20.74], ["Rh", 4.089, 1.067, 20.774], ["Rh", 1.3, 1.025, 20.708], ["Rh", 1.375, 4.141, 22.908], ["Rh", -1.291, 4.17, 22.946], ["Rh", 4.023, 4.143, 22.943], ["Rh", 2.733, 6.465, 22.918], ["Rh", 0.059, 6.462, 22.94], ["Rh", -2.64, 6.46, 22.946], ["Rh", 0.029, 1.838, 22.925], ["Rh", 5.394, 1.849, 22.931], ["Rh", 2.692, 1.8, 22.911], ["Rh", 2.718, 4.919, 25.126], ["Rh", 0.039, 4.926, 25.133], ["Rh", -2.638, 4.923, 25.136], ["Rh", 0.031, 0.285, 25.132], ["Rh", 5.386, 0.285, 25.143], ["Rh", 2.711, 0.294, 25.132], ["Rh", 1.375, 2.603, 25.129], ["Rh", -1.305, 2.596, 25.134], ["Rh", 4.055, 2.602, 25.134]]}, "run_times": ["r²SCAN relaxation of a bulk crystal, in our DFT code, 3 runs (1 to 2 atoms): 5 to 8 s each on 8 vCPUs (AMD EPYC).", "r²SCAN relaxation of the bulk crystals on their common plane lattice, in our DFT code (2 atoms): 27 s on 16 vCPUs (AMD EPYC).", "search for the stack's forms with the learned potentials PET-MAD-XS and PET-MAD, 2 runs (111 atoms): 706 to 847 s each on 16 vCPUs (AMD EPYC).", "r²SCAN relaxation of the stack, in our DFT code, 6 runs (110 to 111 atoms): 780 to 2,957 s each on 16 vCPUs (AMD EPYC, Intel Xeon).", "r²SCAN single point of a strained bulk crystal, in our DFT code (1 atoms): 74 s on 16 vCPUs (Intel Xeon).", "r²SCAN single point, in our DFT code (111 atoms): 133 s on one H100.", "r²SCAN relaxation of one of the parted halves, in our DFT code, 4 runs (45 to 66 atoms): 88 to 1,022 s each on 16 vCPUs (AMD EPYC, Intel Xeon).", "r²SCAN single point, in our DFT code, 4 runs (45 to 66 atoms): 751 to 4,498 s each on 16 vCPUs (AMD EPYC, Intel Xeon).", "PBEsol relaxation of a bulk crystal, in our DFT code, 2 runs (1 to 2 atoms): 5 to 10 s each on 8 vCPUs (AMD EPYC).", "PBEsol single point, in our DFT code, 4 runs (45 to 66 atoms): 185 to 452 s each on 16 vCPUs (AMD EPYC, Intel Xeon).", "RPBE relaxation of a bulk crystal, in our DFT code, 2 runs (1 to 2 atoms): 5 to 10 s each on 8 vCPUs (AMD EPYC).", "RPBE single point, in our DFT code, 4 runs (45 to 66 atoms): 489 to 867 s each on 16 vCPUs (Intel Xeon).", "PBEsol single point, in our DFT code (111 atoms): 34 s on one H100.", "RPBE single point, in our DFT code (111 atoms): 46 s on one H100.", "r²SCAN transmission in our DFT code (201 atoms): 122 s on one H100.", "PBEsol transmission in our DFT code (201 atoms): 115 s on one H100.", "LAK transmission in our DFT code (201 atoms): 134 s on one H100."]}